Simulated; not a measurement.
{"layers_of": "Zn", "formula": "Zn", "series": "Only the coverage changes.", "face": "W(110)", "about": "Part of a network of reactions for the thermal atomic layer deposition of W on itself. The slab was cut from the crystal at rev-vdW-DF2's lattice (a = 3.172 Å), and is 6.7 Å thick, with its lowest 50% of atoms held. In rev-vdW-DF2's tests of this slab with Cl, CO and an adatom, a finer k-mesh than the energies' moved an energy of adsorption by up to 0.04 eV (2.1%), a wider cell (where the site was the same) by 0.010 eV (0.5%), and more held layers by 0.02 eV (0.8%), where the percentages are of those energies' mean size.", "method": "Plane-wave PAW DFT in our DFT code. rev-vdW-DF2 made the structures and vibrations, from starts that learned potentials proposed, and r²SCAN+rVV10, optB88-vdW and RPBE are single points on those structures. optB88-vdW is close kin to rev-vdW-DF2, so their agreement shows little. RPBE has no dispersion, so it binds large fragments too weakly, to the slab and to each other. A star marks what is adsorbed. Energies are electronic, with no zero-point energy unless they say so. PET-MAD ran with D3 dispersion. The slab is W64, with its lowest 32 atoms held, in a cell of 1.14 nm² by 22.5 Å, with a dipole correction. Its k-mesh is 3×3 for structures and 3×3 for energies, which are extrapolated from a Gaussian smearing of 0.2 eV. Each energy had a search for lower electronic states. rev-vdW-DF2's also tested for a magnet, and the other methods have spin only where it found one. Each layer is the lowest that was found with every copy whole and touching the slab, and with no atom of the slab over about 1.8 Å from its site. It has to repeat with the cell, so an order that doesn't fit is missed. Copies may not come within bonding distance, of about 1.25 single bonds, except by metal, Si or B atoms, or as bare P. Nothing here tests a layer against breaking up, or against a compound of the film.", "known_errors": ["Against 9 binding energies of H, O and small molecules on Ru, Rh and Ir, derived from measurements, the mean absolute error was 0.33 eV (29% of the mean size) in rev-vdW-DF2, 0.49 (43%) in r²SCAN+rVV10, 0.33 (29%) in optB88-vdW and 0.29 (25%) in RPBE. In rev-vdW-DF2, all of them were too strong. RPBE's error is mostly that of NH₃ and two alkanes, which it binds too weakly or not at all. In rev-vdW-DF2, 7 differences between them of over 0.2 eV (0.61 on average) were 25% off, and 100% had the right sign. So rev-vdW-DF2 missed our pass mark (0.2 eV and 25%, with differences under 50% off and 85% right in sign). Trends between faces are barely tested. No measured case had a halogen, a precursor or a large ligand, or was on Mo or a compound.", "Against the 7 densest layers seen in vacuum on Ru and Rh, the mean absolute error was 0.10 of a layer (17% of the mean size) in rev-vdW-DF2, 0.14 (23%) in r²SCAN+rVV10, 0.10 (17%) in optB88-vdW and 0.08 (14%) in RPBE. Ours end where one more molecule binds by under 30 kT, partly at assumed temperatures, and Cl's and Br's were 56% and 31% too dense in rev-vdW-DF2, though slow sticking may limit the measured ones. Against 2 measured falls of binding with coverage on Ru, the mean absolute error was 0.18 eV (41% of the mean size) in rev-vdW-DF2, 0.15 (34%) in r²SCAN+rVV10, 0.18 (40%) in optB88-vdW and 0.07 (16%) in RPBE. So rev-vdW-DF2 met our pass mark (20% in the layers, and 0.2 eV and 50% in the falls). No measured case was of a large ligand, or on Mo or a compound.", "For 42 random fragments and faces, a search twice as long from another seed differed by 0.010 eV a copy on average over 216 counts (4% of their mean change with coverage), and 0.24 at worst, where no atom of the slab had moved by over 0.8 Å. Where one had, it was 0.037 eV a copy on average over 69 counts (11% of their mean change with coverage), and 0.23 at worst.", "In 54 random cases with no spin in the narrower cells, VASP's r²SCAN+rVV10 gave the changes in a copy's mean energy with coverage within 0.011 eV of this program's on average (2.4% of their mean size), and 0.05 eV at worst."], "search": "At each count the learned potential PET-MAD began 64 to 80 relaxations, of ordered and random arrangements and of changes to the lowest. Another learned potential also ranked the lowest, with short anneals. DFT relaxed up to 4 of each count, and a lower one may exist.", "reaction": "Zn(g) → Zn*", "how_to_read": "A further copy's energy is the mean for those added since the row before. Structures have z from the clean slab's highest atom. Only the last listed copy vibrates, with everything else still, and it needn't be a typical one.", "clean_face_in_rev-vdW-DF2": {"sides_Å": [[10.99, 0.0], [-3.66, 10.36]], "repeats_of_its_smallest_cell": 16, "work_function_eV": 5.02, "highest_atoms_Å": "W 0.00 0.00 -2.17; W -0.92 2.59 -2.17; W -1.83 5.18 -2.17; W -2.75 7.77 -2.17; W 2.75 0.00 -2.17; W 1.83 2.59 -2.17; W 0.92 5.18 -2.17; W 0.00 7.77 -2.17; W 5.49 0.00 -2.17; W 4.58 2.59 -2.17; W 3.66 5.18 -2.17; W 2.75 7.77 -2.17; W 8.24 0.00 -2.17; W 7.32 2.59 -2.17; W 6.41 5.18 -2.17; W 5.49 7.77 -2.17; W 0.92 1.30 0.00; W 0.00 3.88 0.00; W -0.92 6.47 0.00; W -1.83 9.06 0.00; W 3.66 1.30 0.00; W 2.75 3.88 0.00; W 1.83 6.47 0.00; W 0.92 9.06 0.00; W 6.41 1.29 0.00; W 5.49 3.89 0.00; W 4.58 6.47 0.00; W 3.66 9.06 0.00; W 9.16 1.29 0.00; W 8.24 3.88 0.00; W 7.32 6.47 0.00; W 6.41 9.06 0.00"}, "layers": [{"copies": 1, "per_nm²": 0.9, "each_further_copy_eV": {"rev-vdW-DF2": -1.5, "r²SCAN+rVV10": -1.99, "optB88-vdW": -1.45, "RPBE": -1.15, "range": "0.84 eV, 55% of their mean size (0.54 eV without RPBE)", "signs": "agree"}, "in_rev-vdW-DF2": {"copies_by_their_bonds": {"Zn to 4 W": 1}, "bonds_to_the_slab_Å": {"Zn–W": "2.62 to 2.99"}, "mean_bader_charge_e": -0.02, "work_function_eV": 4.78, "largest_move_of_a_slab_atom_Å": 0.05, "the_last_copy's_wavenumbers_cm-1": "34 106 157", "structure_Å": "Zn 2.75 7.77 2.03"}}, {"copies": 3, "per_nm²": 2.6, "each_further_copy_eV": {"rev-vdW-DF2": -1.64, "r²SCAN+rVV10": -2.21, "optB88-vdW": -1.56, "RPBE": -1.25, "range": "0.96 eV, 58% of their mean size (0.65 eV without RPBE)", "signs": "agree"}, "mean_of_all_copies_eV": {"rev-vdW-DF2": -1.59, "r²SCAN+rVV10": -2.14, "optB88-vdW": -1.52, "RPBE": -1.21}, "in_rev-vdW-DF2": {"copies_by_their_bonds": {"Zn to 4 W": 3}, "bonds_to_the_slab_Å": {"Zn–W": "2.61 to 3.20"}, "to_the_nearest_other_copy_Å": "2.74", "contacts_of_bonding_length_between_copies": {"Zn–Zn": 2}, "mean_bader_charge_e": -0.06, "work_function_eV": 4.61, "largest_move_of_a_slab_atom_Å": 0.09, "the_last_copy's_wavenumbers_cm-1": "83 121 156", "structure_Å": "Zn 9.28 5.07 2.05; Zn 7.47 2.51 2.05; Zn -0.78 2.49 2.05"}}, {"copies": 6, "per_nm²": 5.3, "each_further_copy_eV": {"rev-vdW-DF2": -1.79, "r²SCAN+rVV10": -2.41, "optB88-vdW": -1.7, "RPBE": -1.39, "range": "1.02 eV, 56% of their mean size (0.71 eV without RPBE)", "signs": "agree"}, "mean_of_all_copies_eV": {"rev-vdW-DF2": -1.69, "r²SCAN+rVV10": -2.27, "optB88-vdW": -1.61, "RPBE": -1.3}, "in_rev-vdW-DF2": {"copies_by_their_bonds": {"Zn to 4 W": 6}, "bonds_to_the_slab_Å": {"Zn–W": "2.61 to 3.17"}, "to_the_nearest_other_copy_Å": "2.72 to 2.76", "contacts_of_bonding_length_between_copies": {"Zn–Zn": 7}, "mean_bader_charge_e": -0.07, "work_function_eV": 4.5, "largest_move_of_a_slab_atom_Å": 0.13, "the_last_copy's_wavenumbers_cm-1": "64 129 155", "structure_Å": "Zn 2.67 7.83 2.07; Zn 3.62 5.20 2.06; Zn 6.38 5.25 2.08; Zn 5.40 7.87 2.09; Zn -2.82 7.75 2.10; Zn -0.07 7.85 2.07"}}, {"copies": 9, "per_nm²": 7.9, "each_further_copy_eV": {"rev-vdW-DF2": -1.85, "r²SCAN+rVV10": -2.48, "optB88-vdW": -1.76, "RPBE": -1.45, "range": "1.03 eV, 55% of their mean size (0.72 eV without RPBE)", "signs": "agree"}, "mean_of_all_copies_eV": {"rev-vdW-DF2": -1.74, "r²SCAN+rVV10": -2.34, "optB88-vdW": -1.66, "RPBE": -1.35}, "in_rev-vdW-DF2": {"copies_by_their_bonds": {"Zn to 4 W": 7, "Zn to 3 W": 2}, "bonds_to_the_slab_Å": {"Zn–W": "2.60 to 3.21"}, "to_the_nearest_other_copy_Å": "2.67 to 2.78", "contacts_of_bonding_length_between_copies": {"Zn–Zn": 13}, "mean_bader_charge_e": -0.07, "work_function_eV": 4.43, "largest_move_of_a_slab_atom_Å": 0.15, "the_last_copy_is_bonded": "Zn to 4 W", "the_last_copy's_wavenumbers_cm-1": "77 125 154", "structure_Å": "Zn 2.73 7.74 2.14; Zn 8.24 7.78 2.12; Zn 5.36 0.05 2.12; Zn -0.12 0.08 2.13; Zn -1.04 10.46 2.13; Zn 4.45 10.45 2.12; Zn 0.72 5.36 2.09; Zn -0.05 7.91 2.16; Zn 5.51 7.78 2.11"}}, {"copies": 12, "per_nm²": 10.5, "each_further_copy_eV": {"rev-vdW-DF2": -1.98, "r²SCAN+rVV10": -2.65, "optB88-vdW": -1.87, "RPBE": -1.58, "range": "1.07 eV, 53% of their mean size (0.78 eV without RPBE)", "signs": "agree"}, "mean_of_all_copies_eV": {"rev-vdW-DF2": -1.8, "r²SCAN+rVV10": -2.42, "optB88-vdW": -1.71, "RPBE": -1.41}, "in_rev-vdW-DF2": {"copies_by_their_bonds": {"Zn to 4 W": 12}, "bonds_to_the_slab_Å": {"Zn–W": "2.62 to 3.20"}, "to_the_nearest_other_copy_Å": "2.69 to 2.75", "contacts_of_bonding_length_between_copies": {"Zn–Zn": 19}, "mean_bader_charge_e": -0.06, "work_function_eV": 4.48, "largest_move_of_a_slab_atom_Å": 0.13, "the_last_copy's_wavenumbers_cm-1": "79 116 150", "structure_Å": "Zn 0.03 7.79 2.20; Zn 1.80 10.42 2.16; Zn 5.54 7.76 2.14; Zn 0.77 5.21 2.15; Zn 7.47 2.56 2.15; Zn -0.96 10.37 2.14; Zn 7.28 10.35 2.17; Zn -2.70 7.78 2.17; Zn -0.76 2.64 2.18; Zn 4.55 10.34 2.20; Zn 2.78 7.71 2.16; Zn -1.99 5.13 2.18"}}, {"copies": 16, "per_nm²": 14.1, "each_further_copy_eV": {"rev-vdW-DF2": -2.11, "r²SCAN+rVV10": -2.81, "optB88-vdW": -1.99, "RPBE": -1.7, "range": "1.11 eV, 52% of their mean size (0.82 eV without RPBE)", "signs": "agree"}, "mean_of_all_copies_eV": {"rev-vdW-DF2": -1.88, "r²SCAN+rVV10": -2.52, "optB88-vdW": -1.78, "RPBE": -1.48}, "in_rev-vdW-DF2": {"copies_by_their_bonds": {"Zn to 4 W": 16}, "bonds_to_the_slab_Å": {"Zn–W": "2.70 to 3.16"}, "to_the_nearest_other_copy_Å": "2.74 to 2.75", "contacts_of_bonding_length_between_copies": {"Zn–Zn": 32}, "mean_bader_charge_e": -0.05, "work_function_eV": 4.59, "largest_move_of_a_slab_atom_Å": 0.04, "the_last_copy's_wavenumbers_cm-1": "99 119 140", "structure_Å": "Zn 2.72 7.79 2.23; Zn -2.77 7.79 2.23; Zn 6.38 5.20 2.23; Zn 3.64 5.20 2.23; Zn -3.69 10.38 2.23; Zn 1.80 10.38 2.23; Zn -1.85 5.20 2.23; Zn -0.94 2.61 2.23; Zn 0.89 5.20 2.23; Zn 4.55 2.61 2.23; Zn -0.94 10.38 2.23; Zn 7.30 2.61 2.23; Zn -0.02 7.79 2.23; Zn 1.81 2.61 2.23; Zn 4.55 10.38 2.23; Zn 5.47 7.79 2.23"}}, {"copies": 17, "per_nm²": 14.9, "each_further_copy_eV": {"rev-vdW-DF2": 1.65, "r²SCAN+rVV10": 1.55, "optB88-vdW": 1.44, "RPBE": 2.45, "range": "1.01 eV, 57% of their mean size (0.21 eV without RPBE)", "signs": "agree"}, "mean_of_all_copies_eV": {"rev-vdW-DF2": -1.67, "r²SCAN+rVV10": -2.28, "optB88-vdW": -1.59, "RPBE": -1.25}, "in_rev-vdW-DF2": {"copies_by_their_bonds": {"Zn to 2 W": 8, "Zn to 4 W": 5, "Zn to 3 W": 2, "Zn to 1 W": 2}, "bonds_to_the_slab_Å": {"Zn–W": "2.67 to 3.16"}, "to_the_nearest_other_copy_Å": "2.42 to 2.59", "contacts_of_bonding_length_between_copies": {"Zn–Zn": 40}, "mean_bader_charge_e": -0.04, "work_function_eV": 4.51, "largest_move_of_a_slab_atom_Å": 0.11, "the_last_copy_is_bonded": "Zn to 4 W", "the_last_copy's_wavenumbers_cm-1": "67 145 157", "structure_Å": "Zn 4.64 10.36 2.19; Zn 2.08 10.18 2.19; Zn 8.53 2.82 2.46; Zn -0.49 1.41 2.38; Zn 6.11 2.36 2.46; Zn -2.17 10.37 2.38; Zn 3.82 1.18 3.13; Zn -0.16 4.00 3.13; Zn 6.35 5.18 2.19; Zn -2.77 7.83 2.19; Zn 4.15 3.77 2.38; Zn -0.19 8.99 2.46; Zn 8.90 5.36 2.19; Zn 1.83 2.59 2.25; Zn 2.17 5.17 2.38; Zn 0.18 6.55 2.46; Zn 2.76 7.71 2.19"}}, {"copies": 19, "per_nm²": 16.7, "each_further_copy_eV": {"rev-vdW-DF2": -1.6, "r²SCAN+rVV10": -2.38, "optB88-vdW": -1.48, "RPBE": -1.01, "range": "1.37 eV, 85% of their mean size (0.90 eV without RPBE)", "signs": "agree"}, "mean_of_all_copies_eV": {"rev-vdW-DF2": -1.67, "r²SCAN+rVV10": -2.29, "optB88-vdW": -1.58, "RPBE": -1.23}, "in_rev-vdW-DF2": {"copies_by_their_bonds": {"Zn to 2 W": 10, "Zn to 3 W": 9}, "bonds_to_the_slab_Å": {"Zn–W": "2.68 to 3.19"}, "to_the_nearest_other_copy_Å": "2.33 to 2.55", "contacts_of_bonding_length_between_copies": {"Zn–Zn": 52}, "mean_bader_charge_e": -0.04, "work_function_eV": 4.66, "largest_move_of_a_slab_atom_Å": 0.11, "the_last_copy_is_bonded": "Zn to 2 W", "the_last_copy's_wavenumbers_cm-1": "79 140 224", "structure_Å": "Zn -1.30 4.15 2.43; Zn -2.13 6.80 2.41; Zn 6.49 7.42 2.38; Zn 7.80 2.26 2.27; Zn 4.10 2.94 2.27; Zn 0.30 6.05 2.39; Zn 4.13 7.78 2.56; Zn -0.43 1.73 2.39; Zn 2.70 5.58 2.40; Zn -3.03 9.51 2.38; Zn 6.88 -0.09 2.59; Zn 1.35 3.48 2.40; Zn -0.61 8.77 2.41; Zn 4.61 0.42 2.34; Zn 5.55 9.97 2.40; Zn 1.77 8.14 2.38; Zn 2.22 1.06 2.44; Zn 7.30 4.78 2.34; Zn 5.03 5.28 2.59"}}, {"copies": 20, "per_nm²": 17.6, "each_further_copy_eV": {"rev-vdW-DF2": -1.13, "r²SCAN+rVV10": -1.91, "optB88-vdW": -1.02, "RPBE": -0.58, "range": "1.33 eV, 115% of their mean size (0.89 eV without RPBE)", "signs": "agree"}, "mean_of_all_copies_eV": {"rev-vdW-DF2": -1.64, "r²SCAN+rVV10": -2.27, "optB88-vdW": -1.55, "RPBE": -1.2}, "in_rev-vdW-DF2": {"copies_by_their_bonds": {"Zn to 2 W": 12, "Zn to 3 W": 8}, "bonds_to_the_slab_Å": {"Zn–W": "2.68 to 3.11"}, "to_the_nearest_other_copy_Å": "2.37 to 2.47", "contacts_of_bonding_length_between_copies": {"Zn–Zn": 60}, "mean_bader_charge_e": -0.04, "work_function_eV": 4.65, "largest_move_of_a_slab_atom_Å": 0.1, "the_last_copy_is_bonded": "Zn to 2 W", "the_last_copy's_wavenumbers_cm-1": "77 135 214", "structure_Å": "Zn -1.21 4.27 2.40; Zn 5.98 2.63 2.62; Zn -2.12 6.86 2.40; Zn 6.47 7.37 2.40; Zn 8.30 2.19 2.40; Zn 3.66 3.06 2.38; Zn 0.34 6.20 2.42; Zn 4.15 7.80 2.62; Zn -0.29 1.68 2.40; Zn 2.74 5.64 2.38; Zn -3.04 9.45 2.40; Zn 6.90 0.03 2.62; Zn 1.25 3.61 2.42; Zn -0.58 8.79 2.42; Zn 4.57 0.47 2.38; Zn 5.55 9.96 2.40; Zn 1.82 8.23 2.38; Zn 2.17 1.02 2.42; Zn 7.39 4.79 2.40; Zn 5.07 5.21 2.62"}}, {"copies": 21, "per_nm²": 18.4, "each_further_copy_eV": {"rev-vdW-DF2": -0.85, "r²SCAN+rVV10": -1.13, "optB88-vdW": -0.94, "RPBE": -0.75, "range": "0.38 eV, 41% of their mean size (0.28 eV without RPBE)", "signs": "agree"}, "mean_of_all_copies_eV": {"rev-vdW-DF2": -1.6, "r²SCAN+rVV10": -2.22, "optB88-vdW": -1.52, "RPBE": -1.17}, "in_rev-vdW-DF2": {"copies_by_their_bonds": {"Zn to 2 W": 8, "Zn to 3 W": 6, "no bond to the slab": 4, "Zn to 4 W": 2, "Zn to 1 W": 1}, "bonds_to_the_slab_Å": {"Zn–W": "2.63 to 3.16"}, "to_the_nearest_other_copy_Å": "2.39 to 2.63", "contacts_of_bonding_length_between_copies": {"Zn–Zn": 60}, "mean_bader_charge_e": -0.04, "work_function_eV": 4.37, "largest_move_of_a_slab_atom_Å": 0.12, "the_last_copy_is_bonded": "Zn to 2 W", "the_last_copy's_wavenumbers_cm-1": "102 146 181", "structure_Å": "Zn 6.51 4.16 2.43; Zn -2.53 7.71 2.24; Zn 6.49 9.18 3.18; Zn 3.83 5.41 2.22; Zn 8.83 5.21 2.20; Zn 4.33 2.89 2.18; Zn 8.11 0.19 2.24; Zn -2.23 10.31 2.46; Zn 1.76 7.52 2.43; Zn -0.37 6.50 3.44; Zn 8.46 2.68 2.50; Zn 6.25 1.81 3.44; Zn -0.30 8.87 2.50; Zn 10.47 1.34 2.46; Zn 1.29 5.05 2.18; Zn 1.96 10.07 2.20; Zn -0.40 3.70 3.44; Zn 3.62 0.86 3.45; Zn 1.79 2.53 2.24; Zn 4.22 8.04 2.47; Zn 6.18 6.65 2.47"}}], "denser_layers": "With 22 copies PET-MAD's relaxations left no such layer: a copy rose out of contact with the slab (32 starts). DFT didn't try that count. So the last row is where the search ended, and a real layer may saturate before or after it.", "unevenness": "In rev-vdW-DF2 these counts lie above patches of a thinner and a denser layer: 3 (0.86 eV a cell), 6 (1.13 eV a cell), 9 (1.22 eV a cell), 12 (0.92 eV a cell), 17 (2.36 eV a cell), 19 (0.57 eV a cell). Either the copies gather into islands, or the cell or the search missed a lower arrangement.", "lower_structures": ["In rev-vdW-DF2, with 17 in the cell, a start in which a copy rose out of contact with the slab ended 2.16 eV a cell lower, so that layer is at best metastable."], "whether_the_methods_agree_on_further_copies": {"margin_eV": 0.05, "on_each_member's_sign": {"agree": 10, "disagree": 0}, "on_each_pair's_order": {"agree": 41, "disagree": 3, "too_close_to_tell": 1}}, "run_times": ["a search for a fragment's layers with the learned potential PET-MAD (89 atoms): 2,428 s on 16 vCPUs (Intel Xeon).", "anneals by molecular dynamics, and relaxations with a learned potential, and not DFT, 10 runs (65 to 85 atoms): 93 to 129 s each on one shared H100.", "relaxations with a learned potential, and not DFT, 10 runs (65 to 85 atoms): 1 to 2 s each on one shared H100.", "rev-vdW-DF2 relaxation of a slab in our DFT code, 34 runs (64 to 85 atoms): 78 to 403 s each on 16 vCPUs (AMD EPYC, Intel Xeon).", "rev-vdW-DF2 single point on a slab in our DFT code, with a search for lower electronic states, 12 runs (64 to 85 atoms): 35 to 585 s each on 16 vCPUs (AMD EPYC, Intel Xeon).", "r²SCAN+rVV10 single point on a slab in our DFT code, with a search for lower electronic states, 11 runs (64 to 85 atoms): 111 to 448 s each on 16 vCPUs (AMD EPYC, Intel Xeon).", "optB88-vdW single point on a slab in our DFT code, with a search for lower electronic states, 11 runs (64 to 85 atoms): 35 to 181 s each on 16 vCPUs (AMD EPYC, Intel Xeon).", "RPBE single point on a slab in our DFT code, with a search for lower electronic states, 11 runs (64 to 85 atoms): 36 to 103 s each on 16 vCPUs (AMD EPYC, Intel Xeon).", "rev-vdW-DF2 force constants of an adsorbate by finite differences in our DFT code, 10 runs (65 to 85 atoms): 127 to 369 s each on 16 vCPUs (AMD EPYC, Intel Xeon)."]}